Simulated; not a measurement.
{"formula": "Mn2PaTaO8", "space_group": "Imm2", "property": "relaxed structure and formation energy", "method": {"name": "r²SCAN+U (U = 1.7 eV on Mn)", "program": "dft", "known_error": "On oxides and halides with a U in our tests, it missed measured formation enthalpies by 0.03 eV per atom and volumes by 1% on average."}, "notes": ["A learned potential took the relaxation's first steps, and DFT finished it. No distortion of lower symmetry was looked for, except any that an order of spins or orbitals brings, so the crystal may be unstable against one.", "The values with spin–orbit coupling rest on a further run, with no atom moved and the spins started along c. All the others leave it out. With Pa to Cm we haven't tested the coupling's effect on the formation energy against measurement, and it can differ much between functionals and between programs.", "The hull is built from a list of measured and predicted phases of these elements, in the same method. Most of those were relaxed by a learned potential and then loosely by DFT, which in a few left the potential's cell as it was.", "The energies of the metals with a U, and of O₂, F₂ and Cl₂, each have a shift that is fitted to measured formation enthalpies.", "A label such as Mn1 counts that element's sites, in the structure's order.", "Our list of phases has no other structure of this formula, so none was compared.", "Few compounds of Pa have been made, so a missing competing phase is likelier than usual.", "Protactinium has no stable isotope, so this crystal is radioactive.", "In our tests on oxides, the gap in r²SCAN with a U missed measured ones by 0.5 eV on average, and was about as often too wide as too narrow.", "r²SCAN+U can choose the wrong magnetic order, or give one to a crystal that really has none.", "With a U, an order of the d orbitals can distort a crystal far more than it really does."], "caution": "Some of these results are doubtful; see the notes after them.", "values": {"formation_energy_eV_per_atom": -2.709, "energy_above_hull_meV_per_atom": 230, "band_gap_eV": 0.36, "gap_is_direct": false, "least_direct_gap_eV": 0.54, "density_g_per_cm3": 7.28, "volume_Å3_per_atom": 12.36, "magnetic_order": "ferromagnetic", "kind_of_order_is_decided_in_this_method": true, "net_moment_μB_per_formula_unit": 8.0, "formation_energy_with_spin_orbit_eV_per_atom": -2.716, "band_gap_with_spin_orbit_eV": 0.36, "dimensions_of_bonding": 3, "is_polar": true, "nearest_neighbours_Å": {"Mn–O": 1.82, "Ta–O": 2.02, "Pa–O": 2.12}, "neighbours": {"Mn1 and Mn2": "4 O at 1.82 to 1.94 Å [MnO₄, with angles of 76 to 127°]", "Pa": "8 O at 2.12 to 2.45 Å", "Ta": "8 O at 2.02 to 2.23 Å", "O1, O3 and O4": "1 Mn at 1.82 to 1.91 Å, 1 Ta at 2.02 to 2.22 Å and 1 Pa at 2.21 to 2.45 Å", "O2": "1 Mn at 1.94 Å, 1 Pa at 2.12 Å and 1 Ta at 2.23 Å"}, "shortest_distances_of_other_pairs_Å": {"Mn–Ta": 3.29, "Mn–Pa": 3.34, "Mn–Mn": 3.69, "Pa–Ta": 3.72}, "lowest_mixture_of_other_formulas": [{"formula": "PaTaO5", "space_group": "C2/c", "share_of_atoms": 0.583, "formation_energy_eV_per_atom": -3.597, "structure_is_from": "Alexandria"}, {"formula": "Mn2O3", "space_group": "Pbca", "share_of_atoms": 0.417, "formation_energy_eV_per_atom": -2.018, "structure_is_from": "the Materials Project"}], "energy_above_that_mixture_meV_per_atom": 230}, "structure": {"cell": {"a": 6.594, "b": 6.705, "c": 6.707}, "sites": [["Mn", "2a", 0, 0, 0], ["Mn", "2b", 0, 0.5, 0.254], ["Pa", "2a", 0, 0, 0.5026], ["Ta", "2b", 0, 0.5, 0.7447], ["O", "4c", 0.1961, 0, 0.1918], ["O", "4c", 0.3202, 0, 0.5258], ["O", "4d", 0, 0.2037, 0.8], ["O", "4d", 0, 0.3265, 0.4626]], "relaxed_in": "r²SCAN+U (U = 1.7 eV on Mn)", "before_relaxation": {"source": "a calculated one from the Alexandria database", "space_group": "I-4m2", "cell": {"a": 6.731, "c": 6.781}, "sites": [["Mn", "2a", 0, 0, 0], ["Mn", "2c", 0, 0.5, 0.25], ["Pa", "2b", 0, 0, 0.5], ["Ta", "2d", 0, 0.5, 0.75], ["O", "8i", 0.2011, 0, 0.2012], ["O", "8i", 0.3234, 0, 0.53]]}}, "notes_on_the_results": {"notes": ["The crystal's relaxation began in space group I-4m2 with 12 atoms in the primitive cell, and didn't keep that symmetry.", "Through its 4 O, Mn1 shares edges with 2 Pa, and corners with 4 Ta. Through its 4 O, Mn2 shares edges with 2 Ta, and corners with 4 Pa. Through its 8 O, Pa shares edges with 2 Mn and 4 Ta, and corners with 4 Mn. Through its 8 O, Ta shares edges with 2 Mn and 4 Pa, and corners with 4 Mn.", "The formation energy is relative to Mn's fitted energy, tetragonal Pa, bcc Ta and O₂'s fitted energy.", "The gap depends on the magnetic order: on the k-points of the final runs in r²SCAN+U, an order with opposed spins at +1.8 meV per Mn has a gap about 0.4 eV wider than the given order's.", "Occupations of the d shells' natural orbitals, out of 1 for each spin, with U = 1.7 eV on Mn: Mn1, majority 0.99 × 2, 0.98, 0.97, 0.45 and minority 0.21, 0.17, 0.13, 0.09, 0.08; Mn2, majority 1.00, 0.99, 0.97 × 2, 0.52 and minority 0.22, 0.17, 0.09, 0.07 × 2.", "The electrons with a U may settle in several states, and this is the lowest that a search found in this cell. The orbitals with a U have less symmetry than the starting structure, and the atoms were free to follow.", "The band gap is indirect, from Γ to a point near k = (0.5, 0.5, 0.25). Both edges of the gap belong to the majority spin. The least direct gap within one spin lies at Γ. Here k is in the reciprocal axes of the conventional cell.", "Spin–orbit coupling changes the gap by at most a third, and on average narrows the direct gaps by under a third of the least one, so the bands are taken not to be inverted by it."]}, "run_times": {"relaxation_and_ground_state": ["The learned potential PET-OMat, first guess at the structure, which DFT may not use (12 atoms): 8 s on 4 vCPUs (AMD EPYC).", "r²SCAN+U single point, 16 runs (spin-polarised): from 19 s (12 atoms, 32 k-points, light settings) to 1.8 min (12 atoms, 4×4×4 k-mesh) on 4 vCPUs (Intel Xeon), summing to 13 min.", "r²SCAN+U single point, 8 runs (spin-polarised): from 12 s (24 atoms, 48 k-points, light settings) to 88 s (24 atoms, 128 k-points) on 16 vCPUs, summing to 4.8 min.", "r²SCAN+U search for the lowest filling of the orbitals, 3 runs (12 atoms, 3×3×3 k-mesh, spin-polarised, light settings): 20 s to 3.5 min each on 4 vCPUs (Intel Xeon), summing to 4.3 min.", "r²SCAN+U relaxation, 7 runs (spin-polarised): from 43 s (12 atoms, 108 k-points, 4 steps) to 5.6 min (24 atoms, 60 k-points, 7 steps) on 16 vCPUs (Intel Xeon), summing to 18 min.", "r²SCAN+U single point with band energies, 3 runs (12 atoms, 256 k-points, spin-polarised): from 37 s (bands at 15 k-points) to 64 s (bands at 139 k-points) on 16 vCPUs (Intel Xeon), summing to 2.4 min.", "r²SCAN+U single point with band energies (12 atoms, 72 k-points, bands at 16 k-points, spin-polarised): 41 s on 4 vCPUs (Intel Xeon).", "r²SCAN+U+SOC single point with band energies, 2 runs (12 atoms, 72 k-points): 60 s (bands at 16 k-points) and 5.3 min (with a search for the band edges over many further k-points) on 16 vCPUs (Intel Xeon).", "Together these used 9.7 vCPU-hours."]}}